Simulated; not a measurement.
{"formula": "LaFeIrO6", "space_group": "P312", "property": "electric field gradients and quadrupole couplings", "method": {"name": "r²SCAN+U (U = 2.5 eV on Fe)", "program": "dft", "known_error": "These runs use the DFT code's usual PAW data, as the ground state did."}, "notes": ["The gradients are for atoms at rest. Vzz is the tensor's principal value of largest size. A coupling is the size of eQVzz/h, for the isotope's tabulated quadrupole moment Q (Stone, IAEA, INDC(NDS)-0833, 2021).", "Spin–orbit coupling is left out, which can move the gradients at and beside Ir. In our tests it moved some heavy elements' by next to nothing, and Bi's in Bi₂Se₃ by over half.", "The gradients are those of the magnetic state, whose order, uneven filling of the orbitals or slight distortion can give a site a gradient or an asymmetry that the structure's symmetry forbids. Where it makes a site's atoms differ, the largest is given. An NQR line leaves out the hyperfine field of that order, which would split it.", "The gradient at Ir depends on how its open d shell is filled, which spin–orbit coupling, left out here, can change. In our tests on four salts of Fe with nearly degenerate d orbitals, the splittings were mostly 1.6 to 3 times too large.", "The remaining notes are on the crystal's structure and ground state.", "The magnetic orders were compared without spin–orbit coupling, which is strong on Ir, and can change which is lowest.", "r²SCAN+U can choose the wrong magnetic order, or give one to a crystal that really has none."], "caution": "The crystal's structure or ground state is in some doubt; see the notes after the results.", "values": {"sites": {"La": {"Vzz_1e21_V_per_m2": -7.06, "asymmetry": 0.0, "isotope": "139La", "quadrupole_coupling_size_MHz": 35.2, "highest_NQR_line_MHz": 7.54}, "Fe": {"Vzz_1e21_V_per_m2": 1.98, "asymmetry": 0.0}, "Ir": {"Vzz_1e21_V_per_m2": 1.44, "asymmetry": 0.0, "Vzz_axis": "along c", "isotope": "191Ir", "quadrupole_coupling_size_MHz": 28.4, "highest_NQR_line_MHz": 14.2}, "O": {"Vzz_1e21_V_per_m2": 6.31, "asymmetry": 0.24, "isotope": "17O", "quadrupole_coupling_size_MHz": 3.9, "highest_NQR_line_MHz": 1.16}}}, "structure": {"cell": {"a": 5.201, "c": 5.139}, "sites": [["La", "1a", 0, 0, 0], ["Fe", "1d", "1/3", "2/3", 0.5], ["Ir", "1f", "2/3", "1/3", 0.5], ["O", "6l", -0.0116, 0.3651, 0.7093]], "relaxed_in": "r²SCAN+U (U = 2.5 eV on Fe)", "starting_structure": "a guess, made by putting other elements into another crystal's structure, and relaxing or resizing it with learned potentials"}, "ground_state": {"method": "r²SCAN+U", "program": "dft", "energy_above_hull_meV_per_atom": 10, "magnetic_order": "antiferromagnetic"}, "notes_on_the_results": {"notes": ["By Löwdin's projections in the DFT code, Ir's d orbitals hold 6.53 electrons, and dxy + dx²−y² − (dxz + dyz)/2 − dz² is −0.02, with z along the axis of Vzz. These counts move charge from anions to cations, so they compare only between sites with like neighbours, and to about 0.03 electron. A positive imbalance makes Vzz more positive, but uneven p orbitals, which aren't counted, often outweigh it.", "The gradient at Ir is less sure than the known error says.", "The remaining notes are on the crystal's structure and ground state.", "The crystal has moments on Ir, which has no U, and in our tests on such compounds the gap in r²SCAN+U was typically a third of HSE06's."]}, "run_times": {"this_property": ["r²SCAN+U single point with electric field gradients (18 atoms, 196 k-points, spin-polarised): 53 s on 4 vCPUs (Intel Xeon).", "r²SCAN+U single point (18 atoms, 196 k-points, spin-polarised): 35 s on 16 vCPUs (AMD EPYC).", "Together these used 13 vCPU-minutes."]}}